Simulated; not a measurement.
{"formula": "MgV2Se4", "space_group": "C2/m", "property": "refractive index and optical absorption", "method": {"name": "r²SCAN by independent particles, moved to HSE06's gap, without excitons, local fields, phonons or spin–orbit coupling", "program": "dft", "known_error": "We have no test on magnets, and in our tests on 54 other crystals with direct gaps over 1.2 eV, it missed the refractive index measured below the gap by 3% on average."}, "notes": ["HSE06 can open a false gap in a magnetic chalcogenide, pnictide or intermetallic compound of V, Cr, Fe, Co or Ni that is really a metal, or make a real gap far too wide: in one of our tests three times the measured one.", "The onsets share the error of HSE06's gap. In our tests on 44 magnetic insulators of 3d metals, HSE06 missed the measured gap, mostly an edge of absorption, by 0.7 eV on average, and was usually too wide.", "Coordinates of k are in the reciprocal axes of the conventional cell.", "The remaining notes are on the crystal's structure and ground state.", "r²SCAN can choose the wrong magnetic order, or give one to a crystal that really has none."], "caution": "Some of these results are doubtful; see the notes after them.", "values": {"refractive_index_at_long_wavelengths": 3.16, "electronic_permittivity": 9.98, "refractive_index_at_589_nm": 3.51, "refractive_index_at_589_nm_by_polarisation": {"at 38° from a": 2.75, "along b": 3.57, "at 14° from c": 4.13}, "birefringence_at_long_wavelengths": 0.47, "birefringence_at_589_nm": 1.379, "abbe_number": null, "onset_of_direct_absorption_at_1_per_μm_eV": 1.46, "onset_above_band_gap_eV": 0.08, "onset_of_direct_absorption_at_10_per_μm_eV": 1.63, "direct_absorption_at_589_nm_per_μm": 25, "efficiency_of_an_ideal_solar_cell_0.5_μm_thick_by_direct_absorption_percent": 30.1}, "structure": {"cell": {"a": 13.699, "b": 3.697, "c": 6.237, "beta": 114.32}, "sites": [["Mg", "2a", 0, 0, 0], ["V", "4i", 0.2555, 0, 0.2953], ["Se", "4i", 0.1223, 0, 0.4679], ["Se", "4i", 0.3565, 0, 0.0115]], "relaxed_in": "r²SCAN", "starting_structure": "a calculated one from the Alexandria database"}, "ground_state": {"method": "r²SCAN", "program": "dft", "energy_above_hull_meV_per_atom": 11, "magnetic_order": "ferromagnetic"}, "notes_on_the_results": {"notes": ["Every transition is moved up by 0.84 eV, which makes the least direct gap 1.46 eV, as in HSE06. The band gap in HSE06 is 1.38 eV, and without phonons nothing is absorbed between the two.", "The transition across r²SCAN's least direct gap, at a point near k = (0.89, 0.11, −0.07), is weak: its Kane energy 2|p|²/m is 0.07 eV, as a mean over polarisations. The first transition at that point whose mean Kane energy is 1 eV or more lies 1.79 eV higher.", "Some polarisation reaches 1 per μm at 1.46 eV, and at 1.55 eV all of them do, a spread of 0.08 eV. The first polarisation lies along b and the last at 22° from a, 90° apart.", "Up to 8 eV, the mean ε₂, smoothed by 0.1 eV, has peaks of 9.6 at 2.4 eV, 9.3 at 3.9 eV and 9.5 at 5.0 eV.", "Light of 589 nm lies above the direct gap, so the index there is the real part of a complex one, which we haven't tested and which can change fast with the wavelength. The mean index doesn't rise from 656 nm to 486, where it is 3.62 and 2.31, so it has no Abbe number.", "Sunlight (AM1.5G) offers 33.6 mA/cm² above the band gap of 1.38 eV, of which a film 500 nm thick on a mirror, with no reflection at its front, absorbs 30.2 by direct transitions. With only the radiative loss of a perfect absorber with that gap, a film's efficiency would be 30.1%. That is as uncertain as the absorption near the edge.", "The shift exceeds the gap that it corrects, so the strength of the absorption near the edge is uncertain. Where that absorption is strong, the index is uncertain too, even at long wavelengths. In a magnet one shift for all transitions is crude, and those within an ion's own shell, which colour many such crystals, are missing.", "The remaining notes are on the crystal's structure and ground state.", "Without a U, the gap in r²SCAN of a compound with moments on an open d shell can be several times too narrow."]}, "run_times": {"this_property": ["HSE06 single point with band energies, 2 runs (7 atoms, 48 k-points, bands at 11 k-points, spin-polarised): 32 to 43 s each on 16 vCPUs (AMD EPYC).", "PBEsol+U single point, 6 runs (7 atoms, 16 k-points, spin-polarised): 6 to 9 s each on 4 vCPUs (AMD EPYC), summing to 43 s.", "PBEsol+U search for the lowest filling of the orbitals (7 atoms, 16 k-points, spin-polarised, light settings): 54 s on 4 vCPUs (AMD EPYC).", "r²SCAN single point with independent-particle optics (7 atoms, 288 k-points, 144-point k-mesh for the optics, 91 bands, k·p interpolation between the k-points, spin-polarised): 81 s on 4 vCPUs (AMD EPYC).", "r²SCAN single point with independent-particle optics (7 atoms, 288 k-points, 1 k-point for the optics, 21 empty bands, spin-polarised): 70 s on 4 vCPUs (AMD EPYC).", "Together these used 37 vCPU-minutes."]}}